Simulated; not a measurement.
{"formula": "Sc2AlSi2", "space_group": "C2/m", "property": "plasma frequency and Fermi velocity", "method": {"name": "r²SCAN", "program": "The DFT code and BoltzTraP2 26.3.1", "known_error": "In our tests on 28 metals, its plasma frequencies missed the measured ones by 13% in the median and were mostly too high, most of all in the magnets Fe and FeSn, at 1.7 and 2.6 times the measured."}, "notes": ["BoltzTraP2 interpolated the bands from 884 irreducible k-points. The sums over the Fermi surface are at 300 K, without spin–orbit coupling. The plasma frequency is Drude's, unscreened. All electrons are taken to have one mean free path λ, which isn't calculated. Correlations that make electrons heavier are left out."], "caution": "The crystal's structure or ground state is in some doubt; see the notes after the results.", "values": {"plasma_frequency_eV": 2.86, "rms_fermi_velocity_1e5_m_per_s": 4.07, "resistivity_times_mean_free_path_1e-16_ohm_m2": 25.6, "lowest_plasma_frequency_eV": 2.52, "highest_plasma_frequency_eV": 3.32, "resistivity_times_mean_free_path_along_best_axis_1e-16_ohm_m2": 18.6, "resistivity_times_mean_free_path_along_worst_axis_1e-16_ohm_m2": 33.5}, "structure": {"cell": {"a": 10.253, "b": 4.008, "c": 9.494, "beta": 115.81}, "sites": [["Sc", "4i", 0.0091, 0, 0.1779], ["Sc", "4i", 0.1856, 0, 0.6045], ["Al", "4i", 0.2887, 0, 0.1595], ["Si", "4i", 0.3668, 0, 0.9338], ["Si", "4i", 0.4649, 0, 0.6046]], "relaxed_in": "r²SCAN", "starting_structure": "a calculated one from the Alexandria database"}, "ground_state": {"method": "r²SCAN", "program": "dft", "energy_above_hull_meV_per_atom": 69, "magnetic_order": "none"}, "notes_on_the_results": {"notes": ["The plasma frequency is 3.32 eV at 10° from the normal to the ab plane, 2.68 at 10° from a and 2.52 along b, with a root mean square of 2.86. On their own k-mesh, these sums have 0.33 states per eV and atom at the Fermi level.", "The resistivity times λ is 18.6 × 10⁻¹⁶ Ω m² at 10° from c, 29.9 at 10° from the normal to the bc plane and 33.5 along b, with a harmonic mean of 25.6.", "The remaining notes are on the crystal's structure and ground state.", "The crystal lies 69 meV per atom above another structure of this formula, one from the Materials Project in space group P4/mbm."]}, "run_times": {"this_property": ["r²SCAN single point with band energies, 5 runs (10 atoms, 288 k-points): from 10 s (bands at 134 k-points) to 18 s (bands at 884 k-points) on 16 vCPUs (Intel Xeon), summing to 68 s.", "BoltzTraP2, band interpolation and Boltzmann transport, 3 runs (10 atoms, 6 bands): from 3 s (134 irreducible k-points) to 7 s (884 irreducible k-points) on 4 vCPUs (AMD EPYC), summing to 14 s.", "Together these used 19 vCPU-minutes."]}}